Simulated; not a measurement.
{"formula": "Cs2TiH4F10", "space_group": "P2_1/c", "property": "relaxed structure and formation energy", "method": {"name": "r²SCAN", "program": "dft", "known_error": "On oxides and halides in our tests, it missed measured formation enthalpies by 0.07 eV per atom and volumes by 1% on average. Its competing phases and elements may have used any of our builds. Put on one zero, their energies agreed within 0.13 meV per atom in nine of ten, but about one magnetic run in fifty ended in another state."}, "notes": ["A learned potential took the relaxation's first steps, and DFT finished it. No distortion of lower symmetry was looked for, except any that an order of spins or orbitals brings, so the crystal may be unstable against one.", "The hull is built from a list of measured and predicted phases of these elements, in the same method. Most of those were relaxed by a learned potential and then loosely by DFT, which in a few left the potential's cell as it was.", "In our tests the cohesive energies of 22 transition metals missed by 0.4 eV per atom on average, and a compound carries its elements' errors in proportion.", "The formation energy leaves out zero-point energy, which matters with so much hydrogen.", "A label such as H1 counts that element's sites, in the structure's order.", "The formation energy is relative to bcc Cs, ω-Ti (lower in r²SCAN than its usual form), H₂ molecules and F₂ molecules.", "Our list of phases has no other structure of this formula, so none was compared.", "The gap of a halide in r²SCAN is typically 25 to 35% too narrow, by our tests."], "structure": {"cell": {"a": 7.681, "b": 7.08, "c": 10.319, "beta": 115.69}, "sites": [["Cs", "4e", 0.368, 0.2157, 0.8343], ["Ti", "2a", 0, 0, 0], ["H", "4e", 0.1762, 0.5974, 0.9985], ["H", "4e", 0.2212, 0.7028, 0.7718], ["F", "4e", 0.0244, 0.7501, 0.4485], ["F", "4e", 0.0467, 0.582, 0.6868], ["F", "4e", 0.2631, 0.0341, 0.0635], ["F", "4e", 0.2794, 0.5068, 0.0328], ["F", "4e", 0.3393, 0.7275, 0.3204]], "relaxed_in": "r²SCAN", "before_relaxation": {"source": "a guess, made by putting other elements into another crystal's structure, and relaxing or resizing it with learned potentials", "space_group": "P2_1/c", "cell": {"a": 7.717, "b": 7.125, "c": 10.503, "beta": 116.46}, "sites": [["Cs", "4e", 0.3668, 0.2148, 0.8341], ["Ti", "2a", 0, 0, 0], ["H", "4e", 0.1774, 0.6022, 0.9967], ["H", "4e", 0.2294, 0.698, 0.7691], ["F", "4e", 0.0268, 0.7463, 0.4447], ["F", "4e", 0.0486, 0.5897, 0.6827], ["F", "4e", 0.2624, 0.0368, 0.0641], ["F", "4e", 0.2803, 0.5117, 0.0334], ["F", "4e", 0.3512, 0.739, 0.3207]]}}, "values": {"formation_energy_eV_per_atom": -2.676, "energy_above_hull_meV_per_atom": 0, "cohesive_energy_eV_per_atom": 4.1, "band_gap_eV": 5.46, "gap_is_direct": true, "least_direct_gap_eV": 5.46, "density_g_per_cm3": 3.33, "volume_Å3_per_atom": 14.87, "magnetic_order": "none", "dimensions_of_bonding": 3, "is_polar": false, "nearest_neighbours_Å": {"H–F": 0.96, "Ti–F": 1.85, "Cs–F": 3.09}, "neighbours": {"Cs": "12 F at 3.09 to 3.45 Å [1 more F at 3.95 Å]", "Ti": "6 F (2 at 1.85, 2 at 1.88 and 2 at 1.89 Å) [TiF₆ octahedron]", "H1 and H2": "1 F at 0.96 Å, facing 1 F at 1.51 Å (F–H···F 174 to 176°)", "F1": "1 H at 1.51 Å (bonded to another atom), 1 Ti at 1.88 Å and 1 Cs at 3.17 Å", "F2": "1 H at 1.51 Å (bonded to another atom), 1 Ti at 1.89 Å and 2 Cs at 3.24 and 3.45 Å", "F3": "1 Ti at 1.85 Å and 3 Cs (1 at 3.09, 1 at 3.10 and 1 at 3.11 Å)", "F4 and F5": "1 H at 0.96 Å and 3 Cs at 3.14 to 3.30 Å"}, "shortest_distances_of_other_pairs_Å": {"Cs–Ti": 3.94}, "lowest_mixture_of_other_formulas": [{"formula": "CsH4F5", "space_group": "I4_1/a", "share_of_atoms": 0.588, "formation_energy_eV_per_atom": -1.996, "structure_is_by_analogy": true}, {"formula": "CsTiF5", "space_group": "Pmc2_1", "share_of_atoms": 0.412, "formation_energy_eV_per_atom": -3.617, "structure_is_by_analogy": true}], "energy_above_that_mixture_meV_per_atom": -12}, "notes_on_the_results": {"notes": ["The relaxed crystal is itself among the listed phases, one built by analogy with a form of Cs₂CrH₄F₁₀.", "No moments survive from a start with parallel spins.", "The band gap is direct, at Γ. The valence bands are as high at a point near k = (0.19, 0, −0.35), to within 0.01 eV. Here k is in the reciprocal axes of the conventional cell."]}, "run_times": {"relaxation_and_ground_state": ["The learned potential PET-MAD, first guess at the structure, which DFT may not use (34 atoms): 11 s on 4 vCPUs (AMD EPYC).", "r²SCAN single point, 2 runs (34 atoms): 18 s (24 k-points, spin-polarised) and 22 s (80 k-points) on 16 vCPUs (Intel Xeon).", "r²SCAN relaxation (34 atoms, 24 k-points, 6 steps): 15 s on 16 vCPUs (Intel Xeon).", "r²SCAN single point with band energies, 2 runs (34 atoms, 24 k-points): 16 s (bands at 31 k-points) and 50 s (bands at 56 k-points) on 16 vCPUs (Intel Xeon).", "Together these used 33 vCPU-minutes."]}}